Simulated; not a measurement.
{"formula": "CaLaMg", "space_group": "I4mm", "property": "relaxed structure and formation energy", "method": {"name": "r²SCAN", "program": "dft", "known_error": "On alloys and other crystals with few anions or none in our tests, it missed measured formation enthalpies by 0.05 eV per atom and volumes by 1.5% on average. Its competing phases and elements may have used any of our builds. Put on one zero, their energies agreed within 0.13 meV per atom in nine of ten, but about one magnetic run in fifty ended in another state."}, "notes": ["The hull is built from a list of measured and predicted phases of these elements, in the same method. Most of those were relaxed by a learned potential and then loosely by DFT, which in a few left the potential's cell as it was.", "The states at the Fermi level are averaged over about 0.1 eV.", "The formation energy is relative to fcc Ca, double hcp La and hcp Mg."], "caution": "Some of these results are doubtful; see the notes after them.", "values": {"formation_energy_eV_per_atom": -0.025, "energy_above_hull_meV_per_atom": 59, "cohesive_energy_eV_per_atom": 2.6, "band_gap_eV": 0.0, "states_at_fermi_level_per_eV_per_atom": 1.07, "unenhanced_sommerfeld_coefficient_mJ_per_K2_per_mol_of_atoms": 2.53, "density_g_per_cm3": 3.24, "volume_Å3_per_atom": 34.72, "magnetic_order": "antiferromagnetic", "kind_of_order_is_decided_in_this_method": false, "net_moment_μB_per_formula_unit": 0.0, "dimensions_of_bonding": 3, "is_polar": true, "nearest_neighbours_Å": {"Ca–Mg": 3.42, "La–Mg": 3.44}, "neighbours": {"Ca": "4 Mg at 3.42 Å, 4 Ca at 3.80 Å and 4 La at 4.00 Å", "La": "4 Mg at 3.44 Å, 4 La at 3.80 Å and 4 Ca at 4.00 Å", "Mg": "4 Ca at 3.42 Å and 4 La at 3.44 Å"}, "shortest_distances_of_other_pairs_Å": {"Mg–Mg": 3.8}, "lowest_mixture_of_other_formulas": [{"formula": "CaLaMg2", "space_group": "Fm-3m", "share_of_atoms": 0.571, "formation_energy_eV_per_atom": -0.12, "structure_is_from": "the Materials Project"}, {"formula": "La4Mg", "space_group": "I4/mmm", "share_of_atoms": 0.238, "formation_energy_eV_per_atom": -0.065, "structure_is_from": "the Materials Project"}, {"formula": "Ca", "share_of_atoms": 0.191}], "energy_above_that_mixture_meV_per_atom": 59}, "structure": {"cell": {"a": 3.796, "c": 14.457}, "sites": [["Ca", "2a", 0, 0, 0], ["La", "2a", 0, 0, 0.2953], ["Mg", "2a", 0, 0, 0.6468]], "relaxed_in": "r²SCAN", "before_relaxation": {"source": "a calculated one from the Alexandria database", "space_group": "I4mm", "cell": {"a": 3.854, "c": 13.816}, "sites": [["Ca", "2a", 0, 0, 0], ["La", "2a", 0, 0, 0.2956], ["Mg", "2a", 0, 0, 0.6472]]}}, "notes_on_the_results": {"notes": ["DFT reaches this structure both by itself and after a learned potential has taken the relaxation's first steps. No distortion of lower symmetry was looked for, except any that an order of spins or orbitals brings, so the crystal may be unstable against one.", "Another structure of this formula, one from Alexandria in space group P4/nmm, lies 33 meV per atom below the crystal. That structure has a formation energy of −0.058 eV per atom and 34.5 Å³ per atom, and is listed with 6 atoms in its primitive cell. On its own mesh of k-points, that structure's gap is zero in r²SCAN.", "The magnetic order is undecided, since the lowest states are too close to rank with confidence. Only some starts reach its moments, and DFT often gives such a metal moments that the real one lacks, so this one's may not be real."]}, "run_times": {"relaxation_and_ground_state": ["The learned potential PET-MAD, first guess at the structure, which DFT may not use (3 atoms): 12 s on 4 vCPUs (AMD EPYC).", "r²SCAN single point, 8 runs: from 8 s (3 atoms, 512 k-points, light settings) to 50 s (6 atoms, 256 k-points, spin-polarised, light settings) on 4 vCPUs (Intel Xeon), summing to 3.6 min.", "r²SCAN single point, 2 runs (6 atoms, spin-polarised): 24 s (288 k-points, light settings) and 45 s (972 k-points) on 16 vCPUs (Intel Xeon).", "r²SCAN relaxation, 3 runs (3 atoms, spin-polarised): from 17 s (147 k-points, 2 steps) to 53 s (400 k-points, 6 steps) on 4 vCPUs (Intel Xeon), summing to 1.7 min.", "r²SCAN relaxation, 2 runs (3 atoms, 1,944 k-points, 5 steps): 23 s and 79 s (spin-polarised) on 16 vCPUs (Intel Xeon).", "r²SCAN single point with band energies (6 atoms, 972 k-points, bands at 123 k-points, spin-polarised): 62 s on 16 vCPUs (Intel Xeon).", "Together these used 84 vCPU-minutes."]}}